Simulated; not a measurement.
{"formula": "Y5CoGa2", "space_group": "Pbam", "property": "altermagnetism and spin splitting", "method": {"name": "r²SCAN", "program": "dft", "known_error": "Its classing of a given order agreed with a second analysis for all 137 antiferromagnets in our tests, so it is as sure as the calculated order and structure."}, "notes": ["The remaining notes are on the crystal's structure and ground state.", "r²SCAN puts the magnetic metals Cr, Fe and Co too low in energy beside many of their compounds, so one that has been made can seem unstable, most of all where that element is among its competing phases.", "r²SCAN can give a metal moments that are too large, or that the real one lacks, and can choose the wrong order."], "caution": "Some of these results are doubtful; see the notes after them.", "structure": {"cell": {"a": 6.871, "b": 12.213, "c": 4.696}, "sites": [["Y", "2a", 0, 0, 0], ["Y", "4g", 0.1328, 0.2879, 0], ["Y", "4h", 0.1795, 0.586, 0.5], ["Co", "2c", 0, 0.5, 0], ["Ga", "4h", 0.1009, 0.8404, 0.5]], "relaxed_in": "r²SCAN", "starting_structure": "a guess, made by putting other elements into a known structure and scaling its cell"}, "values": {"is_altermagnet": false, "largest_spin_moment_within_a_sphere_μB": 1.31, "best_other_order_less_best_altermagnet_meV_per_magnetic_atom": -0.7}, "ground_state": {"method": "r²SCAN", "program": "dft", "energy_above_hull_meV_per_atom": 49, "magnetic_order": "antiferromagnetic", "kind_of_order_is_decided_in_this_method": false}, "notes_on_the_results": {"notes": ["In the calculated order, spins are parallel out to 6.87 Å, and opposed in half of the Co–Co pairs at 7.01 Å and in none at 8.32 Å. The real crystal's pattern can be another.", "It isn't an altermagnet, since a translation takes one spin's atoms to the other's, which makes the two spins' bands the same at every k-point. Of the orders that were searched, the best altermagnet lies within 4 meV per Co of it, which is too close to rank.", "The remaining notes are on the crystal's structure and ground state.", "The magnetic order is undecided, since the lowest states are too close to rank with confidence."]}}